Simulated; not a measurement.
{"formula": "CeS2", "space_group": "Pnma", "property": "orbital make-up of the electronic states", "method": {"name": "r²SCAN, with Löwdin's projections of the states", "program": "our DFT code", "known_error": "In our tests on 61 crystals, our DFT code and VASP agreed within 0.05 eV on a centre and 1 point on a share nine times in ten, but another choice of orbitals often changes a share by 10 to 60% of itself, and typically moves a centre by 0.1 eV, or by 0.3 for an early metal's d and 0.7 for a metal's p."}, "notes": ["Our DFT code projects the states on free atoms' orbitals, made orthogonal by Löwdin's method, and our own script averages over energy, so counts and shares are approximate.", "A shell's centre is the mean energy of the middle 80% of its filled states, over all its element's atoms, and its marks are the means around their 10% and 90% points. Its count includes its share of the bonds, so a formally empty shell has one too.", "Energies are from the Fermi level, and states are counted down to −12 eV, or −17 for Ce 5d and S 3p. A shell may have gaps between its marks, so its centre is a mean and needn't be a level. Weight in a distant band can pull a mark far out, and the centre too.", "Densities of states are of both spins, and are converged to about 5%, except beside narrow peaks and in dips. Those at the Fermi level are averaged over about 0.1 eV, so beside a steep edge they take in its tail.", "Most metals' empty p shells aren't projected on, so their neighbours' counts and shares take in part of that weight.", "The d shell of Ce is wide enough to take in part of the neighbours' states, so its weight in the filled states and at the Fermi level can be too high.", "These states are calculated without spin–orbit coupling, which would split Ce 4f.", "The remaining notes are on the crystal's structure and ground state.", "r²SCAN leaves the 4f electron of trivalent Ce at the Fermi level, which can make an insulator a metal. A partly filled 4f shell has several states in r²SCAN, and a calculation can end in one that is up to 0.1 eV per atom above the lowest.", "r²SCAN can give a metal moments that are too large, or that the real one lacks, and can choose the wrong order."], "caution": "Some of these results are doubtful; see the notes after them.", "structure": {"cell": {"a": 8.08, "b": 16.289, "c": 4.106}, "sites": [["Ce", "8d", 0.1293, 0.1115, 0.2197], ["S", "4c", 0.1018, 0.25, 0.6612], ["S", "4c", 0.3937, 0.25, 0.1459], ["S", "8d", 0.1252, 0.5671, 0.241]], "relaxed_in": "r²SCAN", "starting_structure": "a calculated one from the Materials Project"}, "values": {"filled_shells": {"Ce 5d": {"electrons_per_atom": 1.8, "centre_eV": null, "lower_mark_eV": null, "upper_mark_eV": -2.4}, "Ce 4f": {"electrons_per_atom": 1.2, "centre_eV": -0.44, "lower_mark_eV": -2.6, "upper_mark_eV": -0.1}, "S 3p": {"electrons_per_atom": 4.5, "centre_eV": -3.52, "lower_mark_eV": -5.8, "upper_mark_eV": -2.0}}, "states_at_the_fermi_level_per_eV_per_atom": 0.035, "mean_states_per_eV_per_atom_in_ranges_from_the_fermi_level": {"−1.5 to 0 eV": 0.3, "−0.3 to 0 eV": 1.11, "0 to 0.3 eV": 0.013, "0 to 1.5 eV": 0.98}, "shares_at_the_fermi_level_percent": {"Ce 4f": 94, "Ce 5d": 3, "S 3p": 3}, "states_at_the_fermi_level_per_eV_per_atom_of_its_element": {"Ce 5d": 0.003, "Ce 4f": 0.099, "S 3p": 0.001}}, "ground_state": {"method": "r²SCAN", "program": "our DFT code", "energy_above_hull_meV_per_atom": 7, "magnetic_order": "ferromagnetic", "kind_of_order_is_decided_in_this_method": false}, "notes_on_the_results": {"notes": ["Part of Ce 5d lies far down, among the s bands, which pull its lower mark down to −12.6 eV, and can pull its centre too, which comes out at −4.60 eV, so neither is given as a value.", "Averaged over about 0.1 eV, the curve that gives the ranges' means has 0.239 at its own Fermi level, so the figures at the Fermi level depend much on how the states are smeared and sampled.", "Within 1.5 eV of the Fermi level the density of states, per eV and atom and averaged over about 0.1 eV, is highest (3.30) at +0.85 eV. It stays above half of that from +0.73 to +1.03 eV. Unaveraged, it is under 0.002, as in a gap or a very light band, from about −0.80 to −0.30 eV.", "The remaining notes are on the crystal's structure and ground state.", "The magnetic order is undecided, since the lowest states are too close to rank with confidence.", "The ground state's bands, in r²SCAN, touch or overlap only slightly, and that functional can close a real gap."]}, "run_times": {"this_property": ["Our DFT code, r²SCAN single point with density of states (24 atoms, 135 k-points, 512-point k-mesh for the density of states, spin-polarised): 6.2 min on 16 vCPUs (AMD EPYC)."]}}